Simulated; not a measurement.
{"reaction": "Mn(OAc)2 → Mn(OAc) + OAc", "what": "Loss of OAc from bis(acetato)manganese as a radical, in the gas", "ligands": {"OAc": "acetato"}, "about": "Each species is calculated as one uncharged molecule in vacuum, in its lowest form found, whatever its form in a real solid, liquid or vapour. Molecules are chosen to fill series, and some have never been made.", "series": ["Loss of OAc from M(OAc)2 as a radical, in the gas", "Loss of X from MnX2 as a radical, in the gas"], "method": {"program": "The DFT code, in Gaussian basis sets, with all electrons and scalar relativity (X2C).", "structures": "Shapes, conformers and spins were searched with the learned potential OrbMol-v2. The lowest few of each spin were then relaxed in PBE0-D3(BJ), which also gave the harmonic vibrations. That used x2c-TZVPPall on C and H, and the energies' basis on other atoms.", "energies": "Single points on those structures, each with a search for lower electronic states, in x2c-TZVPPall (quadruple zeta from K on) with added diffuse functions, and with no counterpoise correction. Open shells are unrestricted, and so is a singlet where that lowers it. Each species has the spin that is lowest in ωB97M-V, which is the main method. ωB97M(2) is a double hybrid. Its second-order term can fail badly for a partly filled d shell, above all in the first row.", "CCSD(T)": "On restricted Hartree–Fock orbitals, in x2c-TZVPPall, plus MP2's change on going to x2c-QZVPPall with added diffuse functions. Hf to Hg instead have cc-pwCVTZ-PP and cc-pwCVQZ-PP, with core potentials. The valence is correlated, with any shells just under it, and the rest is frozen. It isn't extrapolated to a complete basis. Where CCSD(T)'s reference wasn't Hartree–Fock's lowest determinant, both runs of MP2 kept that reference, by maximum overlap. ", "thermal_terms": "An ideal gas at 1 bar, of rigid rotors with PBE0-D3(BJ)'s unscaled harmonic vibrations. The entropy of modes under about 100 cm⁻¹ is damped by Grimme's formula. Only one conformer counts, so entropies and free energies of floppy molecules are rough. All the methods share these terms, and the spin–orbit shift.", "charges_and_bond_orders": "Intrinsic charges and spin populations come from the DFT code's own form of intrinsic atomic orbitals, and bond orders are Wiberg–Mayer indices in similar orbitals.", "spin_orbit_coupling": "Only degenerate radicals' first-order lowering is counted, from their PBE0 orbitals, or for a free atom from the DFT code's built-in PBE atom."}, "check_against_measurements": "This reaction counts as unchecked, as the check had too few cases like it. On 30 measured transition metals' bond enthalpies (nearly all to F, Cl or methyl, and none of them to Zr or Hf), ωB97M-V is off by a mean of 18 kJ/mol (4.8%), and passes the marks that were set beforehand.", "check_of_the_search": "Of 139 random reactions that were searched again, with 2.5 times the effort and other random starts, 0 of 263 species and 2 of 32 saddles came out over 4 kJ/mol lower. The largest fall in a barrier was 41 kJ/mol (13%). The reaction enthalpies moved by a mean of 0.1 kJ/mol (0.04%). That leaves out 1 whose repeat hadn't ended.", "doubts": ["Some of these results are doubtful; see the notes after them."], "products_less_reactants": {"enthalpy_at_298_K_kJ_per_mol": {"ωB97M-V": 483.3, "PBE0-D3(BJ)": 448.0, "r²SCAN-D4": 431.4, "ωB97M(2)": 467.9, "CCSD(T)": 479.8}, "agreement": "The 5 values agree on its sign. They span 52 kJ/mol, or 11% of ωB97M-V's.", "its_parts_kJ_per_mol": {"ωB97M-V electronic energy": 493.7, "spin–orbit shift": 0.0, "PBE0-D3(BJ) zero-point energy": -10.2, "heating to 298 K": -0.2}, "PBE0-D3(BJ)_entropy_at_298_K_J_per_mol_K": 171, "ωB97M-V_Gibbs_energy_at_1_bar_kJ_per_mol": {"298 K": 432, "500 K": 395, "700 K": 359}, "D3(BJ)_dispersion's_part_of_PBE0's_value_kJ_per_mol": 6.1}, "the_broken_bond_in_PBE0-D3(BJ)": {"ligand": "OAc", "binds": "by 2 of its 2 possible donor atoms", "distances_Å": {"Mn–O": [2.086, 2.09]}, "sum_of_those_bonds'_orders": 0.53, "ligand's_intrinsic_charge_e": -0.7, "ligand's_Bader_charge_e": -0.75, "electronic_energy_to_part_the_unrelaxed_fragments_kJ_per_mol": 471, "their_relaxation_afterwards_kJ_per_mol": {"the rest": -1, "the ligand": -12}}, "ceilings_on_the_rate": {"method": "A rough ceiling, as no path was searched: the equilibrium constant, times the rate at which the two products would rejoin if every collision of hard spheres 5 Å across did so, and at most kT/h. A barrier to rejoining, a change of spin or the need to line up makes the real rate lower, perhaps by powers of ten. It's the forward rate alone, in the high-pressure limit, so a small molecule at a reactor's pressure can be far slower, and a surface far faster. The rates aren't checked against measurements, and an error of 10 kJ/mol changes one 8-fold at 300 °C. The methods share their entropies, whose error can be tenfold too, and isn't in the spread.", "200 °C": {"log10_of_the_rate_per_s": {"ωB97M-V": -34.4, "PBE0-D3(BJ)": -30.5, "r²SCAN-D4": -28.7, "ωB97M(2)": -32.7, "CCSD(T)": -34.0}, "spread_across_methods_in_powers_of_ten": 5.7, "in_ωB97M-V": {"set_by": "the products' parting", "ΔH_kJ_per_mol": 481, "log10_of_the_prefactor_of_exp(−ΔH/RT)_per_s": 18.7}}, "300 °C": {"log10_of_the_rate_per_s": {"ωB97M-V": -25.1, "PBE0-D3(BJ)": -21.9, "r²SCAN-D4": -20.4, "ωB97M(2)": -23.7, "CCSD(T)": -24.8}, "spread_across_methods_in_powers_of_ten": 4.7, "in_ωB97M-V": {"set_by": "the products' parting", "ΔH_kJ_per_mol": 480, "log10_of_the_prefactor_of_exp(−ΔH/RT)_per_s": 18.7}}, "400 °C": {"log10_of_the_rate_per_s": {"ωB97M-V": -18.5, "PBE0-D3(BJ)": -15.8, "r²SCAN-D4": -14.5, "ωB97M(2)": -17.3, "CCSD(T)": -18.3}, "spread_across_methods_in_powers_of_ten": 4.0, "in_ωB97M-V": {"set_by": "the products' parting", "ΔH_kJ_per_mol": 479, "log10_of_the_prefactor_of_exp(−ΔH/RT)_per_s": 18.6}}}, "species": [{"species": "Mn(OAc)2", "name": "bis(acetato)manganese", "formula": "C4H6MnO4", "spin": "sextet", "⟨S²⟩_in_ωB97M-V": 8.753, "spins_tried": ["doublet", "quartet", "sextet"], "starts_relaxed": {"by the learned potential": 46, "by DFT, until clearly higher": 4}, "in_PBE0-D3(BJ)": {"bonds_to_the_centre": [{"ligand": "OAc", "count": 2, "binds": "by 2 of its 2 possible donor atoms", "distances_Å": {"Mn–O": [2.086, 2.09]}, "sum_of_those_bonds'_orders": 0.53, "ligand's_intrinsic_charge_e": -0.7}], "angles_degrees": {"O–Mn–O": [63, 136, 137]}, "centre's_charge_e": {"intrinsic": 1.39, "Bader": 1.5}, "centre's_intrinsic_spin_population": 4.81, "dipole_moment_D": 0.13, "highest_filled_level_eV": -7.37, "orbital_gap_eV": 6.32, "zero_point_energy_kJ_per_mol": 268.6, "entropy_at_298_K_J_per_mol_K": 454, "strongest_harmonic_infrared_bands_[cm⁻¹,km/mol]": [[419, 152], [712, 176], [1448, 154], [1516, 573], [1579, 619]], "atoms_Å": "Mn 0.000 0.000 0.000; O 0.528 1.932 0.596; C -0.222 1.795 1.607; C -0.385 2.906 2.591; O -0.852 0.707 1.768; H -0.394 2.506 3.604; H -1.353 3.380 2.418; H 0.400 3.647 2.471; O 1.011 -1.722 -0.616; C 0.227 -1.794 -1.609; C 0.344 -2.913 -2.590; O -0.674 -0.914 -1.751; H 0.138 -2.552 -3.596; H 1.326 -3.376 -2.532; H -0.413 -3.662 -2.345"}}, {"species": "Mn(OAc)", "name": "(acetato)manganese", "formula": "C2H3MnO2", "spin": "septet", "⟨S²⟩_in_ωB97M-V": 12.002, "spins_tried": ["singlet", "triplet", "quintet", "septet"], "electronic_energies_of_other_low_spins_over_this_one_kJ_per_mol": {"broken-symmetry quintet (a mixture of spins, with ⟨S²⟩ = 6.84 in ωB97M-V)": {"ωB97M-V": 34.2, "PBE0-D3(BJ)": 70.4, "r²SCAN-D4": 80.7, "ωB97M(2)": 64.9}}, "starts_relaxed": {"by the learned potential": 48, "by DFT, until clearly higher": 20}, "in_PBE0-D3(BJ)": {"bonds_to_the_centre": [{"ligand": "OAc", "count": 1, "binds": "by 2 of its 2 possible donor atoms", "distances_Å": {"Mn–O": [2.118, 2.119]}, "sum_of_those_bonds'_orders": 0.47, "ligand's_intrinsic_charge_e": -0.78}], "angles_degrees": {"O–Mn–O": [62]}, "centre's_charge_e": {"intrinsic": 0.79, "Bader": 0.77}, "centre's_intrinsic_spin_population": 5.78, "dipole_moment_D": 0.81, "highest_filled_level_eV": -5.19, "orbital_gap_eV": 3.47, "zero_point_energy_kJ_per_mol": 133.3, "entropy_at_298_K_J_per_mol_K": 339, "strongest_harmonic_infrared_bands_[cm⁻¹,km/mol]": [[331, 69], [704, 90], [1448, 56], [1515, 292], [1570, 178]], "atoms_Å": "Mn 0.000 0.000 0.000; O 1.351 1.623 -0.182; C 0.557 2.164 -1.007; C 0.909 3.469 -1.646; O -0.527 1.582 -1.306; H 1.581 4.038 -1.007; H 0.009 4.034 -1.876; H 1.425 3.258 -2.585"}}, {"species": "OAc", "name": "the neutral radical of the acetato ligand", "formula": "C2H3O2", "smiles": "CC([O])=O", "spin": "doublet", "⟨S²⟩_in_ωB97M-V": 0.757}], "notes_on_the_results": {"doubts": ["The DFT code warned of OAc in CCSD(T) (other roots, reference not lowest), so that method's value is less sure."]}, "run_times": ["search over shapes, conformers and spins, with the learned potential OrbMol-v2, 3 runs (7 to 15 atoms): 19 to 125 s each on 4 vCPUs (AMD EPYC).", "PBE0-D3(BJ) relaxations and vibrations, in the DFT code (15 atoms): 648 s on 8 vCPUs (AMD EPYC).", "single points in four functionals, with PBE0's charges and bond orders, in the DFT code (15 atoms): 101 s on 8 vCPUs (AMD EPYC).", "PBE0-D3(BJ) relaxations and vibrations, in the DFT code, 2 runs (7 to 8 atoms): 73 to 2,926 s each on 4 vCPUs (AMD EPYC).", "single points in four functionals, with PBE0's charges and bond orders, in the DFT code, 3 runs (7 to 8 atoms): 21 to 243 s each on 4 vCPUs (AMD EPYC).", "CCSD(T) in a triple-zeta basis, and MP2 in a quadruple-zeta one, in the DFT code, in which at least one calculation stopped for want of memory (15 atoms): 61 s on 16 vCPUs (AMD EPYC).", "CCSD(T) in a triple-zeta basis, and MP2 in a quadruple-zeta one, in the DFT code (15 atoms): 1,568 s on 32 vCPUs (AMD EPYC).", "CCSD(T) in a triple-zeta basis, and MP2 in a quadruple-zeta one, in the DFT code, 3 runs (7 to 8 atoms): 58 to 231 s each on 8 vCPUs (AMD EPYC, Intel Xeon).", "PBE0-D3(BJ) single points of the two unrelaxed fragments, in the DFT code (8 atoms): 12 s on 4 vCPUs (AMD EPYC)."]}